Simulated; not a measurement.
{"formula": "Ti6AlBi", "space_group": "Amm2", "property": "altermagnetism and spin splitting", "method": {"name": "r²SCAN", "program": "dft", "known_error": "Its classing of a given order agreed with a second analysis for all 137 antiferromagnets in our tests, so it is as sure as the calculated order and structure."}, "notes": ["The values leave out spin–orbit coupling.", "The remaining notes are on the crystal's structure and ground state.", "r²SCAN can give a metal moments that are too large, or that the real one lacks, and can choose the wrong order."], "values": {"is_altermagnet": false, "largest_spin_moment_within_a_sphere_μB": 0.79}, "structure": {"cell": {"a": 4.723, "b": 6.218, "c": 9.686}, "sites": [["Ti", "2a", 0, 0, 0], ["Ti", "2b", 0.5, 0, 0.2595], ["Ti", "4d", 0, 0.2386, 0.719], ["Ti", "4e", 0.5, 0.2227, 0.5352], ["Al", "2a", 0, 0, 0.458], ["Bi", "2b", 0.5, 0, 0.8011]], "relaxed_in": "r²SCAN", "starting_structure": "a calculated one from the Alexandria database"}, "ground_state": {"method": "r²SCAN", "program": "dft", "energy_above_hull_meV_per_atom": 33, "magnetic_order": "antiferromagnetic"}, "notes_on_the_results": {"notes": ["In the calculated order, spins are parallel out to 3.45 Å, and opposed in all of the Ti1–Ti2 pairs at 4.55 Å and in none of the Ti1–Ti1 pairs at 4.72 Å. That leaves out the Ti atoms with smaller moments. An element's sites are numbered as they come in the structure. The real crystal's pattern can be another.", "It isn't an altermagnet, since a translation takes one spin's atoms to the other's, which makes the two spins' bands the same at every k-point. None of the orders that were searched is one."]}}